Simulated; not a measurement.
{"formula": "K4SrU3O12", "space_group": "Im-3m", "property": "surface energy and band edges", "of": {"face": "(1 1 0)", "terminations": ["half a plane of O, with 2 O at 0.17 Å and K2U2O2 at 1.54 Å beneath it as cut", "half a plane of O, with K2SrUO2 at 1.54 Å beneath it as cut"]}, "method": {"name": "r²SCAN on a slab", "program": "dft"}, "notes": ["The cut leaves half of one plane on each side, and a face that ends in a whole plane can have very different values.", "The cut breaks 22.4 K–O (3.08 to 3.09 Å), 3.7 Sr–O (2.42 Å) and 3.7 U–O (2.18 Å) bonds per nm², for the two new faces together.", "The slab's two sides differ, so its energy and stress are their means, and any pair of numbers is in the order of the terminations.", "The slab is bare and stoichiometric. A learned potential (PET-OMat) chose its cut.", "The values leave out spin–orbit coupling.", "The remaining notes are on the crystal's structure and ground state.", "Where empty 5f levels set the gap, that in r²SCAN can be far narrower than a hybrid functional's, and we haven't tested it against measurement.", "With spin–orbit coupling a gap in r²SCAN is usually too narrow, so it needn't be nearer the real one than the gap without."], "caution": "Some of these results are doubtful; see the notes after them.", "values": {"mean_surface_energy_J_per_m2": null, "ionisation_energy_eV": null, "electron_affinity_eV": null}, "structure": {"cell": {"a": 8.702}, "sites": [["K", "8c", 0.25, 0.25, 0.25], ["Sr", "2a", 0, 0, 0], ["U", "6b", 0, 0.5, 0.5], ["O", "12d", 0.25, 0, 0.5], ["O", "12e", 0.2785, 0, 0]], "relaxed_in": "r²SCAN", "starting_structure": "a measured one from the Crystallography Open Database", "slab": {"atoms": 60, "thickness_A": 18.5, "surface_cell": {"a": 7.54, "b": 7.54, "gamma": 109.5}}}, "ground_state": {"method": "r²SCAN", "program": "dft", "energy_above_hull_meV_per_atom": 0, "magnetic_order": "none"}, "notes_on_the_results": {"notes": ["As cut, the slab has an electric field inside, from a polar cut or from charge that passes between its sides, and it wasn't relaxed. Another termination of this face needn't have one. Such a field tilts a slab's levels, and makes its energy depend on its thickness. So its figures are unreliable, and none is given as a value."], "on_the_method": {"known_error": "None applies, since it gives no value."}}, "run_times": {"this_property": ["The learned potential PET-OMat, first guess at the structure, which DFT may not use (20 atoms): 9 s on 4 vCPUs (AMD EPYC).", "The learned potential PET-OMat, screening and relaxations of candidate slabs, 5 runs (at most 128 atoms): from 1.9 min (1 face) to 7.2 min (8 faces) on 16 vCPUs, summing to 21 min.", "r²SCAN single point, 22 runs: from 19 s (20 atoms, 78 k-points) to 12 min (100 atoms, 40 k-points, cell with vacuum) on 16 vCPUs (AMD EPYC), summing to 62 min.", "r²SCAN single point, 6 runs: from 13 s (20 atoms, 54 k-points) to 54 s (60 atoms, 4 k-points, cell with vacuum) on 4 vCPUs (AMD EPYC), summing to 2.8 min.", "r²SCAN relaxation in a fixed cell, 5 runs (cell with vacuum): from 28 s (60 atoms, 4 k-points, 5 steps) to 2.1 min (120 atoms, 2 k-points, 9 steps) on 16 vCPUs (AMD EPYC), summing to 5.4 min.", "r²SCAN single point with band energies, 2 runs (100 atoms, 9 k-points, cell with vacuum): 74 s (bands at 10 k-points) and 1.7 min (bands at 16 k-points) on 16 vCPUs (AMD EPYC).", "r²SCAN single point with band energies (20 atoms, 3×3×3 k-mesh, bands at 1 k-point): 10 s on 4 vCPUs (AMD EPYC).", "HSE06 single point with band energies (20 atoms, 3×3×3 k-mesh, bands at 1 k-point): 39 s on 16 vCPUs (AMD EPYC).", "HSE06 single point, 2 runs (60 atoms, 4 k-points, cell with vacuum): 14 to 43 min each on 16 vCPUs (AMD EPYC).", "Together these used 40 vCPU-hours.", "These runs were for 9 cuts of its faces together."]}}